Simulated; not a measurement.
{"material": "amorphous Si₀.₅Ta₀.₅O₁.₉₃N₀.₂₁ on 4H-SiC", "family": "amorphous insulators on GaN and silicon carbide", "design": {"channel": "4H-SiC", "host": "Ta", "guest": "Si", "share": 0.5, "nitrogen": 0.1}, "what": "one periodic stack of amorphous Si₀.₅Ta₀.₅O₁.₉₃N₀.₂₁ and 4H-SiC(0001), with two interfaces", "formula": "Ta16C120H24N8O72Si136", "method": "Quenched from the melt with the learned potential PET-MAD, and partly relaxed in r²SCAN with the channel's inner planes held. The barriers use this stack's line-up, HSE06 edges for the channel, and dielectric-dependent PBE0 edges for the vibrating glass. The channel is two mirrored halves, whose backs are capped with hydrogen and face each other across a gap.", "check_against_measurements": {"summary": "Barriers for holes were compared with 18 photoemission values from three groups, mostly of simple oxides on GaN. A change of insulator within one group's values was 0.63 eV off, against 1.03 eV for predicting no change, but among the metal oxides alone it was hardly better than predicting no change. Barriers for electrons failed the same check (1.6 eV off, no better than no change), and oxynitrides, the interface's own dipole and the other properties are unchecked.", "properties": {"barrier for holes": {"bar": "missed, with an error in a change of 0.63 eV, where 0.5 was allowed and predicting no change gives 1.03", "least_change_taken_as_resolved": "0.65 eV"}}, "failed": {"barrier for electrons": "an error in a change of 1.63 eV, against a bar of 0.50 and 1.60 for predicting no change"}}, "known_limit": "Against 12 measured cases on GaN and SiC, ten of this method's conduction edges were within about 0.8 eV, as often high as low. MgO's was about 3 eV too low, and that of an oxide of Al and Ti 1.5 eV too high. So a change in the barrier for electrons between insulators was no better than predicting none.", "caveats": ["By our own rule, a cell is partly crystallised if its cations' strongest Bragg peak is over half a perfect crystal's. Glassy ones have 0.15 to 0.4 of it, and some lie between.", "The hybrid's gaps of these glasses can miss those of real films by about 2 eV either way. Silica's is 9.9 eV against a measured 8.9 (Afanas'ev and Stesmans, 2000), and MgO's barriers on GaN are 2.3 eV for holes and 0.1 for electrons, against a measured 1.2 and 2.8 (Supardan and colleagues, 2019)."], "against_photoemission": "This very pair wasn't compared. In the check's SiO₂ on 4H-SiC, the insulator's conduction edge over the channel's valence edge is 0.13 eV above one group's measured value, and the barrier for holes is 0.88 eV above one group's measured value. Nitrogen moves the valence edge, and this design may miss by another amount.", "quench_ps": 13.8, "partly_crystallised": false, "strongest_bragg_peak_of_the_cations": 0.235, "barriers_ev": {"electrons": 1.522, "holes": 1.494}, "r2scan_gap_at_one_k_point_ev": 0.133, "largest_force_left_ev_angstrom": 0.067, "structure_from_learned_potential": {"lattice_angstrom": [[9.228, 5.328, 0.0], [-9.228, 5.328, 0.0], [0.0, 0.0, 45.348]], "sites_fractional": [["Si", 0.9918, 0.504, 0.6046], ["Si", 0.1655, 0.8406, 0.6059], ["Si", 0.9953, 0.0027, 0.6071], ["Si", 0.167, 0.3457, 0.6055], ["Si", 0.3293, 0.6679, 0.6041], ["Si", 0.3302, 0.1713, 0.6039], ["Si", 0.5022, 0.5019, 0.6033], ["Si", 0.6633, 0.8365, 0.5967], ["Si", 0.4973, 0.0069, 0.603], ["Si", 0.6626, 0.3341, 0.6008], ["Si", 0.8321, 0.6712, 0.6033], ["Si", 0.8237, 0.1715, 0.6046], ["C", 0.1631, 0.6694, 0.5914], ["C", 0.3312, 0.0047, 0.5901], ["C", 0.1607, 0.1711, 0.5925], ["C", 0.3354, 0.5044, 0.5903], ["C", 0.4958, 0.8364, 0.5909], ["C", 0.4964, 0.3354, 0.5891], ["C", 0.6654, 0.6708, 0.5894], ["C", 0.831, 0.0051, 0.5918], ["C", 0.6631, 0.168, 0.5878], ["C", 0.829, 0.5043, 0.5893], ["C", 0.9972, 0.8389, 0.5913], ["C", 0.9955, 0.3363, 0.5918], ["Si", 0.1655, 0.6669, 0.5493], ["Si", 0.3329, 0.0011, 0.5488], ["Si", 0.1653, 0.1672, 0.5497], ["Si", 0.3332, 0.5, 0.5487], ["Si", 0.4986, 0.8336, 0.548], ["Si", 0.4988, 0.3331, 0.5481], ["Si", 0.6665, 0.6669, 0.5475], ["Si", 0.8341, 0.0015, 0.5485], ["Si", 0.6662, 0.167, 0.5475], ["Si", 0.8333, 0.501, 0.5482], ["Si", 0.0003, 0.8348, 0.5493], ["Si", 0.9992, 0.334, 0.5493], ["C", 0.1667, 0.5, 0.535], ["C", 0.3333, 0.8333, 0.535], ["C", 0.1667, 1.0, 0.535], ["C", 0.3333, 0.3333, 0.535], ["C", 0.5, 0.6667, 0.535], ["C", 0.5, 0.1667, 0.535], ["C", 0.6667, 0.5, 0.535], ["C", 0.8333, 0.8333, 0.535], ["C", 0.6667, 1.0, 0.535], ["C", 0.8333, 0.3333, 0.535], ["C", 0.0, 0.6667, 0.535], ["C", 0.0, 0.1667, 0.535], ["Si", 0.1667, 0.5, 0.4933], ["Si", 0.3333, 0.8333, 0.4933], ["Si", 0.1667, 1.0, 0.4933], ["Si", 0.3333, 0.3333, 0.4933], ["Si", 0.5, 0.6667, 0.4933], ["Si", 0.5, 0.1667, 0.4933], ["Si", 0.6667, 0.5, 0.4933], ["Si", 0.8333, 0.8333, 0.4933], ["Si", 0.6667, 1.0, 0.4933], ["Si", 0.8333, 0.3333, 0.4933], ["Si", 0.0, 0.6667, 0.4933], ["Si", 0.0, 0.1667, 0.4933], ["C", 0.1667, 0.6667, 0.4794], ["C", 0.3333, 0.0, 0.4794], ["C", 0.1667, 0.1667, 0.4794], ["C", 0.3333, 0.5, 0.4794], ["C", 0.5, 0.8333, 0.4794], ["C", 0.5, 0.3333, 0.4794], ["C", 0.6667, 0.6667, 0.4794], ["C", 0.8333, 0.0, 0.4794], ["C", 0.6667, 0.1667, 0.4794], ["C", 0.8333, 0.5, 0.4794], ["C", 0.0, 0.8333, 0.4794], ["C", 0.0, 0.3333, 0.4794], ["Si", 0.1667, 0.6667, 0.4377], ["Si", 0.3333, 0.0, 0.4377], ["Si", 0.1667, 0.1667, 0.4377], ["Si", 0.3333, 0.5, 0.4377], ["Si", 0.5, 0.8333, 0.4377], ["Si", 0.5, 0.3333, 0.4377], ["Si", 0.6667, 0.6667, 0.4377], ["Si", 0.8333, 0.0, 0.4377], ["Si", 0.6667, 0.1667, 0.4377], ["Si", 0.8333, 0.5, 0.4377], ["Si", 0.0, 0.8333, 0.4377], ["Si", 0.0, 0.3333, 0.4377], ["C", 1.0, 0.5, 0.424], ["C", 0.1667, 0.8333, 0.424], ["C", 0.0, 0.0, 0.424], ["C", 0.1667, 0.3333, 0.424], ["C", 0.3333, 0.6667, 0.424], ["C", 0.3333, 0.1667, 0.424], ["C", 0.5, 0.5, 0.424], ["C", 0.6667, 0.8333, 0.424], ["C", 0.5, 1.0, 0.424], ["C", 0.6667, 0.3333, 0.424], ["C", 0.8333, 0.6667, 0.424], ["C", 0.8333, 0.1667, 0.424], ["Si", 1.0, 0.5, 0.3822], ["Si", 0.1667, 0.8333, 0.3822], ["Si", 0.0, 0.0, 0.3822], ["Si", 0.1667, 0.3333, 0.3822], ["Si", 0.3333, 0.6667, 0.3822], ["Si", 0.3333, 0.1667, 0.3822], ["Si", 0.5, 0.5, 0.3822], ["Si", 0.6667, 0.8333, 0.3822], ["Si", 0.5, 1.0, 0.3822], ["Si", 0.6667, 0.3333, 0.3822], ["Si", 0.8333, 0.6667, 0.3822], ["Si", 0.8333, 0.1667, 0.3822], ["C", 0.1667, 0.6667, 0.3683], ["C", 0.3333, 0.0, 0.3683], ["C", 0.1667, 0.1667, 0.3683], ["C", 0.3333, 0.5, 0.3683], ["C", 0.5, 0.8333, 0.3683], ["C", 0.5, 0.3333, 0.3683], ["C", 0.6667, 0.6667, 0.3683], ["C", 0.8333, 0.0, 0.3683], ["C", 0.6667, 0.1667, 0.3683], ["C", 0.8333, 0.5, 0.3683], ["C", 0.0, 0.8333, 0.3683], ["C", 0.0, 0.3333, 0.3683], ["H", 0.1667, 0.6667, 0.3447], ["H", 0.3333, 0.0, 0.3447], ["H", 0.1667, 0.1667, 0.3447], ["H", 0.3333, 0.5, 0.3447], ["H", 0.5, 0.8333, 0.3447], ["H", 0.5, 0.3333, 0.3447], ["H", 0.6667, 0.6667, 0.3447], ["H", 0.8333, 0.0, 0.3447], ["H", 0.6667, 0.1667, 0.3447], ["H", 0.8333, 0.5, 0.3447], ["H", 0.0, 0.8333, 0.3447], ["H", 0.0, 0.3333, 0.3447], ["Si", 0.0037, 0.5017, 0.0002], ["Si", 0.1739, 0.8362, 0.9998], ["Si", 0.9981, 0.9988, 0.9996], ["Si", 0.1673, 0.3352, 0.9992], ["Si", 0.3323, 0.6644, 0.9993], ["Si", 0.3413, 0.1699, 0.9975], ["Si", 0.5003, 0.4971, 0.9995], ["Si", 0.6683, 0.8354, 0.9996], ["Si", 0.501, 0.0003, 0.9998], ["Si", 0.673, 0.3349, 0.0002], ["Si", 0.8353, 0.6674, 0.9999], ["Si", 0.8337, 0.1655, 1.0], ["C", 0.1686, 0.6672, 0.0141], ["C", 0.3366, 0.004, 0.014], ["C", 0.1703, 0.1681, 0.0114], ["C", 0.3346, 0.4995, 0.0137], ["C", 0.4991, 0.8316, 0.0129], ["C", 0.5039, 0.3335, 0.0135], ["C", 0.6668, 0.6667, 0.0129], ["C", 0.8338, 0.9999, 0.0148], ["C", 0.668, 0.1662, 0.0138], ["C", 0.838, 0.5021, 0.0141], ["C", 0.0033, 0.8343, 0.013], ["C", 0.0008, 0.3336, 0.0137], ["Si", 0.167, 0.6668, 0.0555], ["Si", 0.334, 0.0013, 0.0553], ["Si", 0.1677, 0.1671, 0.0545], ["Si", 0.3335, 0.5, 0.0553], ["Si", 0.4995, 0.8328, 0.055], ["Si", 0.5003, 0.3329, 0.0552], ["Si", 0.6665, 0.6667, 0.0551], ["Si", 0.8333, 0.9999, 0.0556], ["Si", 0.6667, 0.1664, 0.0554], ["Si", 0.8345, 0.5004, 0.0556], ["Si", 0.0006, 0.8335, 0.055], ["Si", 0.0001, 0.3333, 0.0554], ["C", 0.1667, 0.5, 0.0693], ["C", 0.3333, 0.8333, 0.0693], ["C", 0.1667, 1.0, 0.0693], ["C", 0.3333, 0.3333, 0.0693], ["C", 0.5, 0.6667, 0.0693], ["C", 0.5, 0.1667, 0.0693], ["C", 0.6667, 0.5, 0.0693], ["C", 0.8333, 0.8333, 0.0693], ["C", 0.6667, 1.0, 0.0693], ["C", 0.8333, 0.3333, 0.0693], ["C", 0.0, 0.6667, 0.0693], ["C", 0.0, 0.1667, 0.0693], ["Si", 0.1667, 0.5, 0.111], ["Si", 0.3333, 0.8333, 0.111], ["Si", 0.1667, 1.0, 0.111], ["Si", 0.3333, 0.3333, 0.111], ["Si", 0.5, 0.6667, 0.111], ["Si", 0.5, 0.1667, 0.111], ["Si", 0.6667, 0.5, 0.111], ["Si", 0.8333, 0.8333, 0.111], ["Si", 0.6667, 1.0, 0.111], ["Si", 0.8333, 0.3333, 0.111], ["Si", 0.0, 0.6667, 0.111], ["Si", 0.0, 0.1667, 0.111], ["C", 0.1667, 0.6667, 0.125], ["C", 0.3333, 0.0, 0.125], ["C", 0.1667, 0.1667, 0.125], ["C", 0.3333, 0.5, 0.125], ["C", 0.5, 0.8333, 0.125], ["C", 0.5, 0.3333, 0.125], ["C", 0.6667, 0.6667, 0.125], ["C", 0.8333, 0.0, 0.125], ["C", 0.6667, 0.1667, 0.125], ["C", 0.8333, 0.5, 0.125], ["C", 0.0, 0.8333, 0.125], ["C", 0.0, 0.3333, 0.125], ["Si", 0.1667, 0.6667, 0.1666], ["Si", 0.3333, 0.0, 0.1666], ["Si", 0.1667, 0.1667, 0.1666], ["Si", 0.3333, 0.5, 0.1666], ["Si", 0.5, 0.8333, 0.1666], ["Si", 0.5, 0.3333, 0.1666], ["Si", 0.6667, 0.6667, 0.1666], ["Si", 0.8333, 0.0, 0.1666], ["Si", 0.6667, 0.1667, 0.1666], ["Si", 0.8333, 0.5, 0.1666], ["Si", 0.0, 0.8333, 0.1666], ["Si", 0.0, 0.3333, 0.1666], ["C", 1.0, 0.5, 0.1803], ["C", 0.1667, 0.8333, 0.1803], ["C", 0.0, 0.0, 0.1803], ["C", 0.1667, 0.3333, 0.1803], ["C", 0.3333, 0.6667, 0.1803], ["C", 0.3333, 0.1667, 0.1803], ["C", 0.5, 0.5, 0.1803], ["C", 0.6667, 0.8333, 0.1803], ["C", 0.5, 1.0, 0.1803], ["C", 0.6667, 0.3333, 0.1803], ["C", 0.8333, 0.6667, 0.1803], ["C", 0.8333, 0.1667, 0.1803], ["Si", 1.0, 0.5, 0.2221], ["Si", 0.1667, 0.8333, 0.2221], ["Si", 0.0, 0.0, 0.2221], ["Si", 0.1667, 0.3333, 0.2221], ["Si", 0.3333, 0.6667, 0.2221], ["Si", 0.3333, 0.1667, 0.2221], ["Si", 0.5, 0.5, 0.2221], ["Si", 0.6667, 0.8333, 0.2221], ["Si", 0.5, 1.0, 0.2221], ["Si", 0.6667, 0.3333, 0.2221], ["Si", 0.8333, 0.6667, 0.2221], ["Si", 0.8333, 0.1667, 0.2221], ["C", 0.1667, 0.6667, 0.236], ["C", 0.3333, 0.0, 0.236], ["C", 0.1667, 0.1667, 0.236], ["C", 0.3333, 0.5, 0.236], ["C", 0.5, 0.8333, 0.236], ["C", 0.5, 0.3333, 0.236], ["C", 0.6667, 0.6667, 0.236], ["C", 0.8333, 0.0, 0.236], ["C", 0.6667, 0.1667, 0.236], ["C", 0.8333, 0.5, 0.236], ["C", 0.0, 0.8333, 0.236], ["C", 0.0, 0.3333, 0.236], ["H", 0.1667, 0.6667, 0.2596], ["H", 0.3333, 0.0, 0.2596], ["H", 0.1667, 0.1667, 0.2596], ["H", 0.3333, 0.5, 0.2596], ["H", 0.5, 0.8333, 0.2596], ["H", 0.5, 0.3333, 0.2596], ["H", 0.6667, 0.6667, 0.2596], ["H", 0.8333, 0.0, 0.2596], ["H", 0.6667, 0.1667, 0.2596], ["H", 0.8333, 0.5, 0.2596], ["H", 0.0, 0.8333, 0.2596], ["H", 0.0, 0.3333, 0.2596], ["O", 0.1648, 0.3571, 0.9629], ["O", 0.9651, 0.1764, 0.8484], ["O", 0.6575, 0.3145, 0.6362], ["O", 0.1369, 0.5364, 0.6836], ["Ta", 0.8302, 0.0025, 0.94], ["O", 0.5339, 0.5082, 0.6386], ["O", 0.0635, 0.0432, 0.7565], ["O", 0.0552, 0.8886, 0.8177], ["Ta", 0.6905, 0.2129, 0.8939], ["Ta", 0.1681, 0.8676, 0.6825], ["Ta", 0.9189, 0.5447, 0.8746], ["O", 0.4571, 0.9605, 0.7535], ["O", 0.7323, 0.1309, 0.7325], ["Si", 0.1299, 0.2671, 0.8365], ["Si", 0.2582, 0.5318, 0.6631], ["O", 0.7862, 0.3576, 0.8607], ["N", 0.0288, 0.2774, 0.7358], ["O", 0.5878, 0.1882, 0.6853], ["O", 0.4923, 0.9987, 0.9641], ["O", 0.5463, 0.7752, 0.7805], ["O", 0.3754, 0.5425, 0.6862], ["O", 0.6781, 0.8534, 0.9637], ["O", 0.7889, 0.7459, 0.8028], ["O", 0.2859, 0.0679, 0.6921], ["Si", 0.9932, 0.0573, 0.6776], ["O", 0.5122, 0.1503, 0.9145], ["O", 0.2622, 0.9544, 0.8539], ["O", 0.9339, 0.6543, 0.9078], ["O", 0.8126, 0.6665, 0.6389], ["O", 0.1744, 0.975, 0.9217], ["O", 0.0186, 0.1272, 0.915], ["O", 0.3275, 0.3252, 0.7512], ["Ta", 0.2986, 0.7996, 0.8653], ["O", 0.9922, 0.939, 0.7014], ["O", 0.2021, 0.6432, 0.755], ["O", 0.3358, 0.6674, 0.6398], ["O", 0.514, 0.0238, 0.6388], ["N", 0.6346, 0.4448, 0.9118], ["O", 0.0212, 0.5045, 0.9629], ["Si", 0.6458, 0.1728, 0.6532], ["O", 0.5728, 0.33, 0.7338], ["O", 0.1524, 0.2015, 0.6783], ["Si", 0.9346, 0.9126, 0.7371], ["Si", 0.1475, 0.0036, 0.8437], ["N", 0.77, 0.096, 0.9031], ["O", 0.2185, 0.3951, 0.8606], ["O", 0.8655, 0.6432, 0.8473], ["Ta", 0.9502, 0.5109, 0.6823], ["O", 0.207, 0.1671, 0.8303], ["O", 0.9652, 0.5018, 0.6399], ["O", 0.4451, 0.3392, 0.6864], ["Ta", 0.8677, 0.0128, 0.877], ["O", 0.4878, 0.4759, 0.9638], ["N", 0.1697, 0.8625, 0.6421], ["Si", 0.1647, 0.4995, 0.9489], ["O", 0.1662, 0.8356, 0.7323], ["O", 0.5826, 0.4926, 0.7812], ["O", 0.4985, 0.7817, 0.7174], ["Si", 0.9173, 0.7266, 0.8162], ["O", 0.2968, 0.2277, 0.902], ["Si", 0.2876, 0.5067, 0.8885], ["Ta", 0.0251, 0.6619, 0.7536], ["O", 0.9761, 0.9935, 0.964], ["O", 0.9623, 0.6346, 0.7935], ["O", 0.9304, 0.5132, 0.728], ["O", 0.9025, 0.751, 0.7466], ["O", 0.6525, 0.7025, 0.6795], ["O", 0.1112, 0.6373, 0.8598], ["Ta", 0.7978, 0.5069, 0.936], ["O", 0.8326, 0.1569, 0.9641], ["N", 0.5623, 0.581, 0.7327], ["O", 0.2039, 0.8474, 0.9646], ["O", 0.8301, 0.6558, 0.9642], ["O", 0.6958, 0.3508, 0.9648], ["O", 0.1838, 0.3907, 0.6406], ["Ta", 0.1326, 0.2433, 0.7635], ["O", 0.9793, 0.6974, 0.6862], ["N", 0.7738, 0.895, 0.7466], ["O", 0.7895, 0.1669, 0.6401], ["Si", 0.5045, 0.4214, 0.7504], ["O", 0.859, 0.3914, 0.9116], ["Ta", 0.6663, 0.7041, 0.7697], ["O", 0.166, 0.4958, 0.9131], ["Si", 0.8806, 0.2089, 0.7141], ["O", 0.8727, 0.0889, 0.69], ["N", 0.0475, 0.9963, 0.8728], ["O", 0.3075, 0.6406, 0.9631], ["Si", 0.5218, 0.6526, 0.7045], ["O", 0.7124, 0.4787, 0.6823], ["Si", 0.6751, 0.586, 0.661], ["Ta", 0.6495, 0.9791, 0.7606], ["O", 0.3335, 0.1889, 0.6392], ["O", 0.9709, 0.0011, 0.6431], ["Si", 0.5815, 0.3267, 0.6987], ["O", 0.7175, 0.9035, 0.8485], ["O", 0.3641, 0.6649, 0.8735], ["O", 0.3427, 0.8642, 0.9049], ["O", 0.312, 0.819, 0.6904], ["Si", 0.1385, 0.0834, 0.9044], ["Ta", 0.4484, 0.3642, 0.9281], ["Ta", 0.3461, 0.985, 0.9364], ["O", 0.856, 0.3103, 0.6903], ["Si", 0.3025, 0.2019, 0.6737], ["O", 0.5933, 0.0939, 0.8582], ["Ta", 0.6098, 0.9775, 0.8304], ["Ta", 0.3356, 0.7995, 0.7318], ["N", 0.7049, 0.0779, 0.7959], ["O", 0.4068, 0.4962, 0.9083], ["O", 0.4103, 0.8413, 0.829], ["O", 0.7956, 0.8691, 0.9081], ["O", 0.3621, 0.177, 0.9606], ["O", 0.1247, 0.3155, 0.8018]]}, "structure_after_r2scan": {"lattice_angstrom": [[9.228, 5.328, 0.0], [-9.228, 5.328, 0.0], [0.0, 0.0, 45.348]], "sites_fractional": [["Si", 0.9932, 0.5011, 0.6051], ["Si", 0.1665, 0.8372, 0.6064], ["Si", 0.9968, 0.9998, 0.6074], ["Si", 0.1687, 0.3427, 0.606], ["Si", 0.3306, 0.665, 0.6046], ["Si", 0.3315, 0.169, 0.6044], ["Si", 0.5039, 0.4994, 0.604], ["Si", 0.6643, 0.8344, 0.5973], ["Si", 0.4974, 0.0038, 0.6032], ["Si", 0.6633, 0.3312, 0.6013], ["Si", 0.8335, 0.6687, 0.604], ["Si", 0.8253, 0.1684, 0.6048], ["C", 0.1644, 0.667, 0.5916], ["C", 0.3314, 0.0023, 0.5904], ["C", 0.1622, 0.1691, 0.5928], ["C", 0.3368, 0.502, 0.5906], ["C", 0.4962, 0.834, 0.5909], ["C", 0.4975, 0.3332, 0.5894], ["C", 0.6667, 0.6687, 0.5898], ["C", 0.8326, 0.003, 0.5918], ["C", 0.6641, 0.1658, 0.588], ["C", 0.8299, 0.5017, 0.5897], ["C", 0.9985, 0.8363, 0.5916], ["C", 0.9972, 0.334, 0.592], ["Si", 0.1657, 0.6663, 0.5496], ["Si", 0.333, 0.0008, 0.549], ["Si", 0.1655, 0.1668, 0.5499], ["Si", 0.3336, 0.4995, 0.549], ["Si", 0.4987, 0.8332, 0.5481], ["Si", 0.4988, 0.3327, 0.5484], ["Si", 0.6666, 0.6665, 0.5478], ["Si", 0.834, 0.001, 0.5486], ["Si", 0.6662, 0.1667, 0.5478], ["Si", 0.8334, 0.5006, 0.5485], ["Si", 0.0004, 0.8342, 0.5496], ["Si", 0.9994, 0.3335, 0.5496], ["C", 0.1667, 0.5, 0.535], ["C", 0.3333, 0.8333, 0.535], ["C", 0.1667, 1.0, 0.535], ["C", 0.3333, 0.3333, 0.535], ["C", 0.5, 0.6667, 0.535], ["C", 0.5, 0.1667, 0.535], ["C", 0.6667, 0.5, 0.535], ["C", 0.8333, 0.8333, 0.535], ["C", 0.6667, 1.0, 0.535], ["C", 0.8333, 0.3333, 0.535], ["C", 0.0, 0.6667, 0.535], ["C", 0.0, 0.1667, 0.535], ["Si", 0.1667, 0.5, 0.4933], ["Si", 0.3333, 0.8333, 0.4933], ["Si", 0.1667, 1.0, 0.4933], ["Si", 0.3333, 0.3333, 0.4933], ["Si", 0.5, 0.6667, 0.4933], ["Si", 0.5, 0.1667, 0.4933], ["Si", 0.6667, 0.5, 0.4933], ["Si", 0.8333, 0.8333, 0.4933], ["Si", 0.6667, 1.0, 0.4933], ["Si", 0.8333, 0.3333, 0.4933], ["Si", 0.0, 0.6667, 0.4933], ["Si", 0.0, 0.1667, 0.4933], ["C", 0.1667, 0.6667, 0.4794], ["C", 0.3333, 0.0, 0.4794], ["C", 0.1667, 0.1667, 0.4794], ["C", 0.3333, 0.5, 0.4794], ["C", 0.5, 0.8333, 0.4794], ["C", 0.5, 0.3333, 0.4794], ["C", 0.6667, 0.6667, 0.4794], ["C", 0.8333, 0.0, 0.4794], ["C", 0.6667, 0.1667, 0.4794], ["C", 0.8333, 0.5, 0.4794], ["C", 0.0, 0.8333, 0.4794], ["C", 0.0, 0.3333, 0.4794], ["Si", 0.1667, 0.6667, 0.4377], ["Si", 0.3333, 0.0, 0.4377], ["Si", 0.1667, 0.1667, 0.4377], ["Si", 0.3333, 0.5, 0.4377], ["Si", 0.5, 0.8333, 0.4377], ["Si", 0.5, 0.3333, 0.4377], ["Si", 0.6667, 0.6667, 0.4377], ["Si", 0.8333, 0.0, 0.4377], ["Si", 0.6667, 0.1667, 0.4377], ["Si", 0.8333, 0.5, 0.4377], ["Si", 0.0, 0.8333, 0.4377], ["Si", 0.0, 0.3333, 0.4377], ["C", 1.0, 0.5, 0.424], ["C", 0.1667, 0.8333, 0.424], ["C", 0.0, 0.0, 0.424], ["C", 0.1667, 0.3333, 0.424], ["C", 0.3333, 0.6667, 0.424], ["C", 0.3333, 0.1667, 0.424], ["C", 0.5, 0.5, 0.424], ["C", 0.6667, 0.8333, 0.424], ["C", 0.5, 1.0, 0.424], ["C", 0.6667, 0.3333, 0.424], ["C", 0.8333, 0.6667, 0.424], ["C", 0.8333, 0.1667, 0.424], ["Si", 1.0, 0.5, 0.3822], ["Si", 0.1667, 0.8333, 0.3822], ["Si", 0.0, 0.0, 0.3822], ["Si", 0.1667, 0.3333, 0.3822], ["Si", 0.3333, 0.6667, 0.3822], ["Si", 0.3333, 0.1667, 0.3822], ["Si", 0.5, 0.5, 0.3822], ["Si", 0.6667, 0.8333, 0.3822], ["Si", 0.5, 1.0, 0.3822], ["Si", 0.6667, 0.3333, 0.3822], ["Si", 0.8333, 0.6667, 0.3822], ["Si", 0.8333, 0.1667, 0.3822], ["C", 0.1667, 0.6667, 0.3683], ["C", 0.3333, 0.0, 0.3683], ["C", 0.1667, 0.1667, 0.3683], ["C", 0.3333, 0.5, 0.3683], ["C", 0.5, 0.8333, 0.3683], ["C", 0.5, 0.3333, 0.3683], ["C", 0.6667, 0.6667, 0.3683], ["C", 0.8333, 0.0, 0.3683], ["C", 0.6667, 0.1667, 0.3683], ["C", 0.8333, 0.5, 0.3683], ["C", 0.0, 0.8333, 0.3683], ["C", 0.0, 0.3333, 0.3683], ["H", 0.1667, 0.6667, 0.3447], ["H", 0.3333, 0.0, 0.3447], ["H", 0.1667, 0.1667, 0.3447], ["H", 0.3333, 0.5, 0.3447], ["H", 0.5, 0.8333, 0.3447], ["H", 0.5, 0.3333, 0.3447], ["H", 0.6667, 0.6667, 0.3447], ["H", 0.8333, 0.0, 0.3447], ["H", 0.6667, 0.1667, 0.3447], ["H", 0.8333, 0.5, 0.3447], ["H", 0.0, 0.8333, 0.3447], ["H", 0.0, 0.3333, 0.3447], ["Si", 0.0026, 0.4989, 0.0006], ["Si", 0.1745, 0.8332, 0.0002], ["Si", 0.999, 0.9967, 0.0004], ["Si", 0.1667, 0.3331, 0.9996], ["Si", 0.3309, 0.6613, 0.9994], ["Si", 0.341, 0.167, 0.998], ["Si", 0.4989, 0.4948, 0.0004], ["Si", 0.6683, 0.8326, 0.0002], ["Si", 0.5012, 0.9982, 0.0003], ["Si", 0.6719, 0.3324, 0.0009], ["Si", 0.8348, 0.6641, 1.0], ["Si", 0.8337, 0.1625, 0.0002], ["C", 0.1678, 0.6645, 0.0143], ["C", 0.3365, 0.0018, 0.0143], ["C", 0.1704, 0.1665, 0.0116], ["C", 0.3338, 0.4977, 0.0141], ["C", 0.4987, 0.8291, 0.0129], ["C", 0.5034, 0.3313, 0.014], ["C", 0.6669, 0.6644, 0.0132], ["C", 0.8341, 0.9977, 0.0151], ["C", 0.6682, 0.1642, 0.0139], ["C", 0.8373, 0.4997, 0.0143], ["C", 0.0034, 0.8315, 0.013], ["C", 1.0, 0.331, 0.0139], ["Si", 0.1668, 0.6663, 0.0555], ["Si", 0.334, 0.001, 0.0554], ["Si", 0.1678, 0.167, 0.0546], ["Si", 0.3333, 0.4997, 0.0554], ["Si", 0.4993, 0.8321, 0.055], ["Si", 0.5002, 0.3324, 0.0553], ["Si", 0.6666, 0.6663, 0.0551], ["Si", 0.8333, 0.9997, 0.0558], ["Si", 0.6668, 0.1661, 0.0554], ["Si", 0.8345, 0.5002, 0.0556], ["Si", 0.0006, 0.8328, 0.055], ["Si", 0.9998, 0.3328, 0.0554], ["C", 0.1667, 0.5, 0.0693], ["C", 0.3333, 0.8333, 0.0693], ["C", 0.1667, 1.0, 0.0693], ["C", 0.3333, 0.3333, 0.0693], ["C", 0.5, 0.6667, 0.0693], ["C", 0.5, 0.1667, 0.0693], ["C", 0.6667, 0.5, 0.0693], ["C", 0.8333, 0.8333, 0.0693], ["C", 0.6667, 1.0, 0.0693], ["C", 0.8333, 0.3333, 0.0693], ["C", 0.0, 0.6667, 0.0693], ["C", 0.0, 0.1667, 0.0693], ["Si", 0.1667, 0.5, 0.111], ["Si", 0.3333, 0.8333, 0.111], ["Si", 0.1667, 1.0, 0.111], ["Si", 0.3333, 0.3333, 0.111], ["Si", 0.5, 0.6667, 0.111], ["Si", 0.5, 0.1667, 0.111], ["Si", 0.6667, 0.5, 0.111], ["Si", 0.8333, 0.8333, 0.111], ["Si", 0.6667, 1.0, 0.111], ["Si", 0.8333, 0.3333, 0.111], ["Si", 0.0, 0.6667, 0.111], ["Si", 0.0, 0.1667, 0.111], ["C", 0.1667, 0.6667, 0.125], ["C", 0.3333, 0.0, 0.125], ["C", 0.1667, 0.1667, 0.125], ["C", 0.3333, 0.5, 0.125], ["C", 0.5, 0.8333, 0.125], ["C", 0.5, 0.3333, 0.125], ["C", 0.6667, 0.6667, 0.125], ["C", 0.8333, 0.0, 0.125], ["C", 0.6667, 0.1667, 0.125], ["C", 0.8333, 0.5, 0.125], ["C", 0.0, 0.8333, 0.125], ["C", 0.0, 0.3333, 0.125], ["Si", 0.1667, 0.6667, 0.1666], ["Si", 0.3333, 0.0, 0.1666], ["Si", 0.1667, 0.1667, 0.1666], ["Si", 0.3333, 0.5, 0.1666], ["Si", 0.5, 0.8333, 0.1666], ["Si", 0.5, 0.3333, 0.1666], ["Si", 0.6667, 0.6667, 0.1666], ["Si", 0.8333, 0.0, 0.1666], ["Si", 0.6667, 0.1667, 0.1666], ["Si", 0.8333, 0.5, 0.1666], ["Si", 0.0, 0.8333, 0.1666], ["Si", 0.0, 0.3333, 0.1666], ["C", 1.0, 0.5, 0.1803], ["C", 0.1667, 0.8333, 0.1803], ["C", 0.0, 0.0, 0.1803], ["C", 0.1667, 0.3333, 0.1803], ["C", 0.3333, 0.6667, 0.1803], ["C", 0.3333, 0.1667, 0.1803], ["C", 0.5, 0.5, 0.1803], ["C", 0.6667, 0.8333, 0.1803], ["C", 0.5, 1.0, 0.1803], ["C", 0.6667, 0.3333, 0.1803], ["C", 0.8333, 0.6667, 0.1803], ["C", 0.8333, 0.1667, 0.1803], ["Si", 1.0, 0.5, 0.2221], ["Si", 0.1667, 0.8333, 0.2221], ["Si", 0.0, 0.0, 0.2221], ["Si", 0.1667, 0.3333, 0.2221], ["Si", 0.3333, 0.6667, 0.2221], ["Si", 0.3333, 0.1667, 0.2221], ["Si", 0.5, 0.5, 0.2221], ["Si", 0.6667, 0.8333, 0.2221], ["Si", 0.5, 1.0, 0.2221], ["Si", 0.6667, 0.3333, 0.2221], ["Si", 0.8333, 0.6667, 0.2221], ["Si", 0.8333, 0.1667, 0.2221], ["C", 0.1667, 0.6667, 0.236], ["C", 0.3333, 0.0, 0.236], ["C", 0.1667, 0.1667, 0.236], ["C", 0.3333, 0.5, 0.236], ["C", 0.5, 0.8333, 0.236], ["C", 0.5, 0.3333, 0.236], ["C", 0.6667, 0.6667, 0.236], ["C", 0.8333, 0.0, 0.236], ["C", 0.6667, 0.1667, 0.236], ["C", 0.8333, 0.5, 0.236], ["C", 0.0, 0.8333, 0.236], ["C", 0.0, 0.3333, 0.236], ["H", 0.1667, 0.6667, 0.2596], ["H", 0.3333, 0.0, 0.2596], ["H", 0.1667, 0.1667, 0.2596], ["H", 0.3333, 0.5, 0.2596], ["H", 0.5, 0.8333, 0.2596], ["H", 0.5, 0.3333, 0.2596], ["H", 0.6667, 0.6667, 0.2596], ["H", 0.8333, 0.0, 0.2596], ["H", 0.6667, 0.1667, 0.2596], ["H", 0.8333, 0.5, 0.2596], ["H", 0.0, 0.8333, 0.2596], ["H", 0.0, 0.3333, 0.2596], ["O", 0.162, 0.3529, 0.9632], ["O", 0.9596, 0.1464, 0.8488], ["O", 0.6574, 0.308, 0.6368], ["O", 0.1443, 0.5317, 0.6842], ["Ta", 0.8329, 0.9934, 0.9408], ["O", 0.5384, 0.504, 0.6393], ["O", 0.0684, 0.0236, 0.7578], ["O", 0.0643, 0.8631, 0.8197], ["Ta", 0.693, 0.1873, 0.892], ["Ta", 0.1765, 0.8583, 0.6832], ["Ta", 0.9182, 0.5219, 0.8749], ["O", 0.4615, 0.9428, 0.7563], ["O", 0.7454, 0.1257, 0.7341], ["Si", 0.1237, 0.2435, 0.8373], ["Si", 0.2639, 0.5254, 0.6634], ["O", 0.7925, 0.333, 0.8599], ["N", 0.041, 0.2618, 0.7365], ["O", 0.601, 0.1831, 0.686], ["O", 0.4948, 0.9952, 0.9646], ["O", 0.5643, 0.7688, 0.7847], ["O", 0.3799, 0.5329, 0.6865], ["O", 0.6794, 0.8475, 0.9643], ["O", 0.801, 0.7341, 0.8031], ["O", 0.2933, 0.0588, 0.6926], ["Si", 0.9979, 0.0455, 0.6782], ["O", 0.5195, 0.1294, 0.9134], ["O", 0.2762, 0.9493, 0.8555], ["O", 0.9302, 0.6344, 0.9073], ["O", 0.8172, 0.6632, 0.6398], ["O", 0.1749, 0.9603, 0.9232], ["O", 0.0204, 0.1099, 0.9147], ["O", 0.3382, 0.3038, 0.7547], ["Ta", 0.302, 0.7855, 0.8655], ["O", 0.9993, 0.9268, 0.7017], ["O", 0.2066, 0.6289, 0.7554], ["O", 0.3393, 0.6616, 0.6404], ["O", 0.513, 0.0181, 0.6391], ["N", 0.6214, 0.441, 0.9134], ["O", 0.018, 0.499, 0.9633], ["Si", 0.6471, 0.1653, 0.653], ["O", 0.5825, 0.3192, 0.7343], ["O", 0.1567, 0.1904, 0.6794], ["Si", 0.9401, 0.897, 0.7375], ["Si", 0.1527, 0.985, 0.845], ["N", 0.777, 0.0779, 0.9034], ["O", 0.2054, 0.3733, 0.8616], ["O", 0.8598, 0.6158, 0.8472], ["Ta", 0.9547, 0.4988, 0.683], ["O", 0.2062, 0.1478, 0.8318], ["O", 0.9679, 0.4954, 0.6404], ["O", 0.4508, 0.3289, 0.6872], ["Ta", 0.8663, 0.9827, 0.8776], ["O", 0.4822, 0.4703, 0.965], ["N", 0.1715, 0.854, 0.6428], ["Si", 0.1601, 0.4942, 0.9489], ["O", 0.1722, 0.8238, 0.7336], ["O", 0.5981, 0.481, 0.7819], ["O", 0.5022, 0.7677, 0.7194], ["Si", 0.9224, 0.7048, 0.817], ["O", 0.299, 0.2102, 0.9024], ["Si", 0.2729, 0.4895, 0.8888], ["Ta", 0.0282, 0.6442, 0.754], ["O", 0.9801, 0.9903, 0.9648], ["O", 0.966, 0.6138, 0.7936], ["O", 0.9301, 0.4945, 0.7286], ["O", 0.9069, 0.7348, 0.747], ["O", 0.6578, 0.6909, 0.6818], ["O", 0.1121, 0.6269, 0.8606], ["Ta", 0.7866, 0.4964, 0.936], ["O", 0.8332, 0.1485, 0.9643], ["N", 0.5592, 0.5644, 0.7344], ["O", 0.2102, 0.8408, 0.9654], ["O", 0.8286, 0.6476, 0.9642], ["O", 0.6921, 0.3446, 0.9653], ["O", 0.1871, 0.3828, 0.6414], ["Ta", 0.14, 0.224, 0.7646], ["O", 0.9907, 0.6872, 0.6886], ["N", 0.7797, 0.8798, 0.747], ["O", 0.7902, 0.1593, 0.6404], ["Si", 0.5131, 0.4073, 0.7519], ["O", 0.8394, 0.3715, 0.9119], ["Ta", 0.6754, 0.6918, 0.7709], ["O", 0.1515, 0.4869, 0.9128], ["Si", 0.8922, 0.1973, 0.7152], ["O", 0.8759, 0.0729, 0.6912], ["N", 0.0483, 0.971, 0.8739], ["O", 0.3034, 0.6341, 0.9632], ["Si", 0.5241, 0.6386, 0.706], ["O", 0.7184, 0.4714, 0.6827], ["Si", 0.6795, 0.5789, 0.6616], ["Ta", 0.6582, 0.9689, 0.7608], ["O", 0.3364, 0.183, 0.6397], ["O", 0.9736, 0.9942, 0.6434], ["Si", 0.589, 0.3188, 0.6992], ["O", 0.7173, 0.8697, 0.8491], ["O", 0.3618, 0.646, 0.8735], ["O", 0.3422, 0.8436, 0.9058], ["O", 0.3223, 0.8145, 0.6911], ["Si", 0.1405, 0.0664, 0.9047], ["Ta", 0.4368, 0.3545, 0.9298], ["Ta", 0.3496, 0.9718, 0.936], ["O", 0.8736, 0.3011, 0.6912], ["Si", 0.3073, 0.1925, 0.6743], ["O", 0.5975, 0.0553, 0.8574], ["Ta", 0.6101, 0.939, 0.829], ["Ta", 0.3399, 0.7891, 0.7331], ["N", 0.7143, 0.0599, 0.7965], ["O", 0.3821, 0.4771, 0.9111], ["O", 0.4067, 0.8167, 0.8287], ["O", 0.7957, 0.8504, 0.9101], ["O", 0.3628, 0.1716, 0.9611], ["O", 0.1221, 0.2928, 0.8026]]}, "definitions": "The barrier for holes is the channel's valence edge less the insulator's, and that for electrons is the insulator's conduction edge less the channel's. By our own rule, the glass's valence edge passes over one filled level for every 20 anions, which in oxides usually puts it 0.2 to 0.7 eV under the highest, and with nitrogen can put it further. Its conduction edge passes over up to as many empty levels that are spread over fewer than ten atoms.", "run_times": ["r²SCAN and HSE06 on the channel's crystal (8 atoms): 8 s on 16 vCPUs (Intel Xeon).", "melt, quench and vibrations of the glass with PET-MAD, 6 runs (107 atoms): 2,102 to 2,209 s each on 4 vCPUs (AMD EPYC).", "r²SCAN relaxation of the glass in the DFT code, 6 runs (107 atoms): 176 to 230 s each on 16 vCPUs (AMD EPYC, Intel Xeon).", "levels of the glass in the DFT code, once with HSE06 and twice with dielectric-dependent PBE0, 6 runs (107 atoms): 232 to 495 s each on 16 vCPUs (AMD EPYC, Intel Xeon).", "melt and quench of the insulator on the channel with PET-MAD, 10 runs (280 atoms): 1,139 to 3,876 s each on 16 vCPUs (AMD EPYC).", "r²SCAN relaxation of the stack in the DFT code, 10 runs (376 atoms): 168 to 391 s each on 16 vCPUs (AMD EPYC)."]}